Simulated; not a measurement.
{"formula": "Fe2(HPO3)3", "space_group": "P6_3/m", "property": "magnetic ordering temperature, exchange couplings and magnons", "method": {"name": "r²SCAN+U (U = 2.5 eV on Fe) fit to collinear orders' energies, with a classical Monte Carlo", "program": "The DFT code and UppASD 6.0.2", "known_error": "On oxides and fluorides with a U it was mostly too low, and came within a quarter of the measured ordering temperature for 7 of 9 in our first test but only 1 of 11 in a second, where it gave 0.1 to 2 times the measured one, and it was far too high for a ferromagnetic iodide."}, "notes": ["These values belong to the calculated collinear order, which may well not be the real one, and another order would have others.", "The couplings are from the energies of collinear orders, with the relaxed crystal held. 11 runs were made, in cells of up to 68 atoms. The k-meshes have 18 to 27 points.", "The model leaves out anisotropy, which can hold a collinear order against a small gain.", "The Curie–Weiss temperature is much rougher than an ordering temperature, and can have the wrong sign where couplings compete.", "A coupling's neighbours are the number of such pairs that an atom of its first site has, on average.", "With the same couplings, quantum spins S would have mean-field and Curie–Weiss temperatures (S + 1)/S times as large as these classical ones.", "With a U the couplings and magnons may still be too strong. Classical spins order too low, which can hide that in the temperature.", "The remaining notes are on the crystal's structure and ground state.", "In our tests on oxides, the gap in r²SCAN with a U missed measured ones by 0.5 eV on average, and was about as often too wide as too narrow.", "r²SCAN+U can choose the wrong magnetic order, or give one to a crystal that really has none."], "caution": "Some of these results are doubtful; see the notes after them.", "values": {"neel_temperature_K": null, "mean_field_temperature_K": null, "curie_weiss_temperature_K": -46, "model_keeps_the_order": false, "magnon_bandwidth_meV": null, "mean_spins_with_what_they_induce_μB": {"Fe": 5.0}, "chief_couplings": [{"pair": "Fe–Fe", "distance_Å": 2.98, "neighbours": 1, "spins": "opposed", "J_meV": 2.15}, {"pair": "Fe–Fe", "distance_Å": 4.42, "neighbours": 1, "spins": "opposed", "J_meV": -4.6}, {"pair": "Fe–Fe", "distance_Å": 4.71, "neighbours": 3, "spins": "parallel", "J_meV": -0.42}, {"pair": "Fe–Fe", "distance_Å": 5.94, "neighbours": 6, "spins": "opposed", "J_meV": -1.36}]}, "structure": {"cell": {"a": 8.055, "c": 7.4}, "sites": [["Fe", "4f", "1/3", "2/3", 0.0483], ["H", "6h", 0.0244, 0.1824, 0.25], ["P", "6h", 0.3554, 0.0465, 0.25], ["O", "6h", 0.1282, 0.5139, 0.25], ["O", "12i", 0.1632, 0.7308, 0.5779]], "relaxed_in": "r²SCAN+U (U = 2.5 eV on Fe)", "starting_structure": "a measured one from the Crystallography Open Database"}, "ground_state": {"method": "r²SCAN+U", "program": "dft", "energy_above_hull_meV_per_atom": 65, "magnetic_order": "antiferromagnetic"}, "notes_on_the_results": {"notes": ["They are fitted to E = −Σ J e·e over pairs of unit vectors, so a positive J favours parallel spins. There are 5 couplings, out to 7.4 Å, which take in those of longer bonds. Of the couplings, 1 is too small to tell from none, and taken as none. The fit misses the energies by 0.03 meV per spin, where those energies span 11 meV per spin.", "All of one atom's couplings add up to: Fe +9.32 meV. In such a sum each counts as positive where it favours this order. In the model, parallel spins lie 11 meV per spin above this order, with the structure held.", "Cooled in UppASD, the model ends in a spiral or canted state, 0.64 meV per spin below this order. That gain is 12.2% of the cooled state's energy. In that state the Fe–Fe pairs at 2.98 Å that are opposed in this order have a mean cosine of +0.53, and the Fe–Fe pairs at 5.94 Å that are opposed in this order have a mean cosine of −0.77.", "In a classical Monte Carlo (UppASD) the cooled state orders at 22 K, against 41 K in mean field. Since that state isn't the collinear order that was calculated, neither of its temperatures is given as a value."]}, "run_times": {"this_property": ["r²SCAN+U single point, 8 runs (spin-polarised): from 9 s (34 atoms, 3×3×3 k-mesh) to 25 s (68 atoms, 18 k-points) on 16 vCPUs (AMD EPYC), summing to 2.3 min.", "r²SCAN+U single point, 3 runs (34 atoms, 3×3×3 k-mesh, spin-polarised): 18 to 29 s each on 4 vCPUs (AMD EPYC), summing to 75 s.", "UppASD, classical Heisenberg Monte Carlo temperature scan with the model's ground state (4 spins and 22 couplings per cell, supercells of some thousands of spins): 22 s on 16 vCPUs (AMD EPYC).", "Together these used 48 vCPU-minutes."]}}